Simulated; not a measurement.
{"formula": "MoNi4Pt3", "space_group": "Immm", "property": "Bader charges", "method": {"name": "r²SCAN, with Bader's analysis of the density", "program": "our DFT code", "known_error": "In our tests on over 100 crystals, our DFT code's and VASP's mean charges of an element differed by 0.01 e in the median, and by about 0.3 e at most, in perchlorates, where our DFT code's match a calculation with all the electrons."}, "notes": ["A Bader charge is not an oxidation state: in a salt it's usually smaller, and in an alloy it also counts how the atoms share the space.", "Our own script averages the atoms' charges, and gives any maximum of the density on a bond between two like atoms of a non-metal or metalloid to those atoms.", "Electrons between the atoms, as in an electride, count as an atom's unless the density has a maximum there.", "The values leave out spin–orbit coupling.", "The remaining notes are on the crystal's structure and ground state.", "r²SCAN can give a metal moments that are too large, or that the real one lacks, and can choose the wrong order."], "caution": "The crystal's structure or ground state is in some doubt; see the notes after the results.", "values": {"mean_charges_e": {"Mo": 1.14, "Ni": 0.2, "Pt": -0.65}, "mean_basin_volumes_Å3": {"Mo": 12.1, "Ni": 10.6, "Pt": 16.6}}, "structure": {"cell": {"a": 3.731, "b": 3.782, "c": 14.81}, "sites": [["Mo", "2a", 0, 0, 0], ["Ni", "4i", 0, 0, 0.2535], ["Ni", "4j", 0.5, 0, 0.3721], ["Pt", "2c", 0.5, 0.5, 0], ["Pt", "4j", 0.5, 0, 0.1324]], "relaxed_in": "r²SCAN", "starting_structure": "a calculated one from the Alexandria database"}, "ground_state": {"method": "r²SCAN", "program": "our DFT code", "energy_above_hull_meV_per_atom": 97, "magnetic_order": "ferromagnetic", "kind_of_order_is_decided_in_this_method": false}, "notes_on_the_results": {"notes": ["The remaining notes are on the crystal's structure and ground state.", "The magnetic order is undecided, since the lowest states are too close to rank with confidence."]}, "run_times": {"this_property": ["Our DFT code, r²SCAN single point with Bader charges (8 atoms, 1,024 k-points, spin-polarised): 96 s on 16 vCPUs (Intel Xeon)."]}}